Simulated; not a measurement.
{"formula": "Ba3LaBi2O9", "space_group": "P-3m1", "property": "Bader charges", "method": {"name": "r²SCAN, with Bader's analysis of the density", "program": "our DFT code", "known_error": "In our tests on over 100 crystals, our DFT code's and VASP's mean charges of an element differed by 0.01 e in the median, and by about 0.3 e at most, in perchlorates, where our DFT code's match a calculation with all the electrons."}, "notes": ["Sites are numbered by element in the order of the structure's list, and are given only where an element's atoms differ by 0.05 e or more.", "A Bader charge is not an oxidation state: in a salt it's usually smaller, and in an alloy it also counts how the atoms share the space.", "Our own script averages the atoms' charges, and gives any maximum of the density on a bond between two like atoms of a non-metal or metalloid to those atoms.", "Electrons between the atoms, as in an electride, count as an atom's unless the density has a maximum there.", "The values leave out spin–orbit coupling."], "caution": "The crystal's structure or ground state is in some doubt; see the notes after the results.", "values": {"mean_charges_e": {"Ba": 1.61, "La": 2.1, "Bi": 2.38, "O": -1.3}, "charges_of_unlike_sites_e": {"O1": -1.26, "O2": -1.32}, "mean_basin_volumes_Å3": {"Ba": 25.2, "La": 17.2, "Bi": 13.2, "O": 15.3}}, "structure": {"cell": {"a": 6.229, "c": 7.658}, "sites": [["Ba", "1a", 0, 0, 0], ["Ba", "2d", "1/3", "2/3", 0.3215], ["La", "1b", 0, 0, 0.5], ["Bi", "2d", "1/3", "2/3", 0.8353], ["O", "3e", 0.5, 0, 0], ["O", "6i", 0.1738, 0.8262, 0.6797]], "relaxed_in": "r²SCAN", "starting_structure": "a calculated one from the Alexandria database"}, "ground_state": {"method": "r²SCAN", "program": "our DFT code", "energy_above_hull_meV_per_atom": 49, "magnetic_order": "none"}, "notes_on_the_results": {"notes": ["The remaining notes are on the crystal's structure and ground state.", "The ground state's Fermi level lies about 1.4 eV above a gap of about 0.5 eV, with 1 electron between them for every 15 atoms.", "By the formula's charges, its Bi has a partly filled s shell, so in the real crystal those ions may split into two valences and open a gap. In our tests BaBiO₃, SrBiO₃ and BiO₂ were metals with one Bi site, but had gaps in lower forms with two."]}, "run_times": {"this_property": ["Our DFT code, r²SCAN single point with Bader charges (15 atoms, 448 k-points): 12 s on 16 vCPUs (AMD EPYC)."]}}